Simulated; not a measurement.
{"formula": "CrTiSbO6", "space_group": "P4_2nm", "property": "Mössbauer parameters", "of": {"nucleus": "121Sb"}, "method": {"name": "r²SCAN", "program": "dft", "known_error": "In our tests its isomer shifts missed 16 measured ones by 0.5 mm/s on average, and its quadrupole couplings missed 83 measured ones of various elements, three of them Sb's, by 10% in the median."}, "notes": ["Those differ slightly, which adds to the error of any difference between the runs, and can by itself fail a check.", "The parameters are for atoms at rest. Velocities are for the γ ray of 37.13 keV. They are calculated without the U, on the structure and in the magnetic order that r²SCAN+U gave. The coupling is eQVzz, for the ground level's tabulated quadrupole moment Q of −543 mb (Stone, IAEA, INDC(NDS)-0833, 2021).", "The hyperfine field rests on the calculated magnetic order, leaves out its orbital and dipolar parts, and isn't given as a value. At Sb in Pd₂MnSb it was 15% too large (Phys. Rev. C 13, OSTI 7362589).", "The isomer shift is against InSb, from the density at the nucleus by a straight line that is fitted to the measured shifts of 16 sites. In our tests that line put InSb itself at +0.47 mm/s, and not at zero. How well it ranks similar crystals hasn't been tested.", "Spin–orbit coupling is left out, which can move the gradients at and beside Sb. In our tests it moved some heavy elements' by next to nothing, and Bi's in Bi₂Se₃ by over half.", "The gradients are those of the magnetic state, whose order, uneven filling of the orbitals or slight distortion can give a site a gradient or an asymmetry that the structure's symmetry forbids.", "The remaining notes are on the crystal's structure and ground state.", "In our tests on oxides, the gap in r²SCAN with a U missed measured ones by 0.5 eV on average, and was about as often too wide as too narrow.", "r²SCAN+U can choose the wrong magnetic order, or give one to a crystal that really has none."], "values": {"sites": {"Sb": {"isomer_shift_mm_per_s": 8.06, "quadrupole_coupling_mm_per_s": 2.26, "Vzz_1e21_V_per_m2": -5.15, "asymmetry": 0.35, "Vzz_axis": "along c", "contact_hyperfine_field_T": null}}}, "structure": {"cell": {"a": 4.607, "c": 9.083}, "sites": [["Cr", "2a", 0, 0, 0], ["Ti", "2a", 0, 0, 0.3299], ["Sb", "2a", 0, 0, 0.6663], ["O", "4c", 0.1941, 0.1941, 0.4986], ["O", "4c", 0.1945, 0.1945, 0.1693], ["O", "4c", 0.1961, 0.1961, 0.8324]], "relaxed_in": "r²SCAN+U (U = 1 eV on Cr and 1.4 eV on Ti)", "starting_structure": "a calculated one from the Materials Project"}, "ground_state": {"method": "r²SCAN+U", "program": "dft", "energy_above_hull_meV_per_atom": 2, "magnetic_order": "antiferromagnetic"}, "notes_on_the_results": {"notes": ["At Sb the calculation gives a contact hyperfine field of size 15.6 T.", "By Löwdin's projections, Sb's valence shell holds 0.99 s and 1.74 p electrons, of which the p orbital along the axis of Vzz holds 0.58 electrons, and the two across it 0.58 each on average. These counts move charge from anions to cations, so they compare only between sites with like neighbours, and to about 0.03 electron. In our tests an imbalance of under 0.2 electron followed the gradient poorly. In a few test crystals an s electron was worth about −19 mm/s of shift, and a p electron +1."]}, "run_times": {"this_property": ["r²SCAN single point (36 atoms, 32 k-points, spin-polarised): 38 s on 4 vCPUs (AMD EPYC).", "r²SCAN single point (36 atoms, 100 k-points, spin-polarised): 31 s on 16 vCPUs (AMD EPYC).", "r²SCAN single point with electric field gradients (36 atoms, 100 k-points, spin-polarised): 56 s on 16 vCPUs (AMD EPYC).", "r²SCAN single point (36 atoms, 100 k-points, spin-polarised): 56 s on 16 vCPUs (AMD EPYC).", "Together these used 41 vCPU-minutes."]}}